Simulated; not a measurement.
{"formula": "Zn4Te3Se", "space_group": "P-43m", "property": "quasiparticle band gap", "method": {"name": "G₀W₀ from r²SCAN, without phonons or spin–orbit coupling, but for the values that name the coupling", "program": "dft", "known_error": "In our tests on 16 semiconductors with heavy atoms, none an oxide, G₀W₀ from r²SCAN missed the measured band gap by 0.2 eV on average without spin–orbit coupling, and by 0.13 with it."}, "notes": ["For the gap with spin–orbit coupling, each band edge is moved as the coupling moves it in r²SCAN.", "The DFT code gives the quasiparticle levels, and our own scripts extrapolate them in plane waves and k-points and interpolate them onto a denser mesh of k-points."], "values": {"band_gap_eV": 2.38, "gap_type": "direct", "valence_top_at": "Γ", "conduction_bottom_at": "Γ", "least_direct_gap_eV": 2.38, "numerical_error_eV": 0.08, "quasiparticle_weight_at_valence_top": 0.78, "quasiparticle_weight_at_conduction_bottom": 0.8, "gap_between_the_same_states_in_r²SCAN_eV": 1.62, "gap_between_the_same_states_with_bare_exchange_eV": 7.7, "band_gap_with_spin_orbit_eV": 2.14, "least_direct_gap_with_spin_orbit_eV": 2.14}, "structure": {"cell": {"a": 5.974}, "sites": [["Zn", "4e", 0.2406, 0.2406, 0.2406], ["Te", "3c", 0, 0.5, 0.5], ["Se", "1a", 0, 0, 0]], "relaxed_in": "r²SCAN+rVV10", "starting_structure": "an ordered model of a disordered alloy, made by putting other elements into a structure from the Materials Project or the Crystallography Open Database and relaxing it with the learned potential PET-OMat"}, "ground_state": {"method": "r²SCAN+rVV10", "program": "dft", "energy_above_hull_meV_per_atom": 18, "band_gap_eV": 1.58, "band_gap_with_spin_orbit_eV": 1.34, "magnetic_order": "none"}, "notes_on_the_results": {"notes": ["G₀W₀ starts from r²SCAN without rVV10, whose gap on this structure is 1.62 eV.", "On 32 k-points, with the screening and the empty bands cut off at 100 eV, G₀W₀'s gap is an unconverged 2.31 eV. Extrapolating the mesh, from 16 and 32 points, changes that by +0.07 eV. Extrapolating the basis, by runs with harder PAW files and cutoffs of up to 260 eV on a coarser mesh, and by a remainder that is fitted to higher cutoffs in small cells, changes it by 0.00 eV. The numerical error is about ±0.08 eV, mostly from the k-mesh."]}, "run_times": {"this_property": ["G₀W₀@r²SCAN quasiparticle energies with their ground state, 6 runs (8 atoms): from 8 s (2 k-points, 540 bands, 100 eV screening cutoff) to 45 s (2 k-points, 2,102 bands, 260 eV screening cutoff) on 4 vCPUs (AMD EPYC), summing to 2.4 min.", "r²SCAN single point, 2 runs (8 atoms): 5 s (54 k-points) and 8 s (256 k-points) on 4 vCPUs (AMD EPYC 9R45).", "r²SCAN single point with band energies, 2 runs (8 atoms, 54 k-points): 13 s (bands at 10 k-points) and 14 s (bands at 19 k-points) on 4 vCPUs (Intel Xeon Platinum 8488C).", "r²SCAN+SOC single point with band energies (8 atoms, 54 k-points, with a search for the band edges over many further k-points): 19 s on 4 vCPUs (AMD EPYC 9R45).", "Together these used 13 vCPU-minutes."]}}